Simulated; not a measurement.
{"formula": "AcAl2AmO6", "space_group": "P4_2/ncm", "property": "relaxed structure and formation energy", "method": {"name": "r²SCAN", "program": "dft", "known_error": "On compounds of Pa to Cm in our tests, with or without rVV10, it missed over 50 measured formation enthalpies by 0.07 to 0.08 eV per atom and 147 volumes by 2.2% on average."}, "notes": ["DFT took every step of the relaxation. No distortion of lower symmetry was looked for, except any that an order of spins or orbitals brings, so the crystal may be unstable against one.", "The values with spin–orbit coupling rest on a further run, with no atom moved and the spins started along c. All the others leave it out. With Pa to Cm we haven't tested the coupling's effect on the formation energy against measurement, and it can differ much between functionals and between programs.", "The hull is built from a list of measured and predicted phases of these elements, in the same method. Most of those were relaxed by a learned potential and then loosely by DFT, which in a few left the potential's cell as it was.", "In our tests the cohesive energies of Th to Cm missed by up to 1 eV per atom.", "The density takes Am's mass number as 243.", "A label such as Al1 counts that element's sites, in the structure's order.", "Nearly all the compounds of Am from which the hull is built are copies of like elements' compounds, so a missing competing phase is likelier than usual.", "A partly filled 5f shell has several states in r²SCAN, and a calculation can end in one that is up to 0.1 eV per atom above the lowest, with another gap and another ranking of the magnetic orders. An order of the 5f electrons can distort a crystal far more here than it really does: in our tests it strained a cubic one by 3.5%. In our tests against measurement, r²SCAN bound trivalent americium too weakly, by about 0.8 eV for each Am atom, and tetravalent by 0.4. So it can make americium divalent where it really isn't.", "The moments on americium are the spins alone, without the orbital moment. In trivalent americium, the usual kind, the orbital moment cancels the spin, so americium may really have no moment.", "r²SCAN can choose the wrong magnetic order, or give one to a crystal that really has none."], "caution": "Some of these results are doubtful; see the notes after them.", "structure": {"origin_choice": 2, "cell": {"a": 5.369, "c": 15.341}, "sites": [["Al", "4a", 0.75, 0.25, 0], ["Al", "4b", 0.75, 0.25, 0.75], ["Ac", "4e", 0.25, 0.25, 0.1252], ["Am", "4e", 0.25, 0.25, 0.3779], ["O", "4c", 0, 0, 0.5], ["O", "4d", 0, 0, 0], ["O", "8f", 0.75, 0.25, 0.1253], ["O", "8i", 0.0368, 0.0368, 0.2559]], "relaxed_in": "r²SCAN", "before_relaxation": {"source": "a guess, made by putting other elements into another crystal's structure, with its cell estimated from like compounds, by learned potentials and a fit to DFT's volumes", "space_group": "Cm", "cell": {"a": 7.599, "b": 7.6, "c": 5.378, "beta": 134.85}, "sites": [["Al", "4b", 0, 0.2504, 0], ["Ac", "2a", 0.0002, 0, 0.4998], ["Am", "2a", 0.5049, 0, 0.5017], ["O", "2a", 0.0539, 0, 0.0468], ["O", "2a", 0.4674, 0, 0.9835], ["O", "4b", 0.2413, 0.2778, 0.9837], ["O", "4b", 0.2442, 0.2676, 0.4998]]}}, "values": {"formation_energy_eV_per_atom": -3.43, "energy_above_hull_meV_per_atom": 25, "cohesive_energy_eV_per_atom": 6.43, "band_gap_eV": 0.06, "gap_is_direct": false, "least_direct_gap_eV": 0.36, "density_g_per_cm3": 9.31, "volume_Å3_per_atom": 11.06, "magnetic_order": "ferromagnetic", "kind_of_order_is_decided_in_this_method": true, "net_moment_μB_per_formula_unit": 6.0, "formation_energy_with_spin_orbit_eV_per_atom": -3.435, "band_gap_with_spin_orbit_eV": 0.0, "dimensions_of_bonding": 3, "is_polar": false, "nearest_neighbours_Å": {"Al–O": 1.9, "Am–O": 2.48, "Ac–O": 2.58}, "neighbours": {"Al1 and Al2": "6 O at 1.90 to 1.92 Å [AlO₆ octahedron]", "Ac": "12 O at 2.58 to 2.84 Å [AcO₁₂ cuboctahedron]", "Am": "12 O at 2.48 to 2.99 Å [AmO₁₂ cuboctahedron]", "O1, O2 and O3": "2 Al at 1.90 to 1.92 Å (180° apart), 2 Am at 2.67 to 2.68 Å and 2 Ac at 2.68 to 2.70 Å", "O4": "2 Al at 1.92 Å (162° apart), 2 Am at 2.48 and 2.99 Å and 2 Ac at 2.58 and 2.84 Å"}, "shortest_distances_of_other_pairs_Å": {"Al–Am": 3.27, "Al–Ac": 3.3, "Ac–Am": 3.79, "Al–Al": 3.8}, "lowest_mixture_of_other_formulas": [{"formula": "AcAlO3", "space_group": "Pm-3m", "share_of_atoms": 0.5, "formation_energy_eV_per_atom": -3.597, "structure_is_from": "the Materials Project"}, {"formula": "AlAmO3", "space_group": "Pnma", "share_of_atoms": 0.5, "formation_energy_eV_per_atom": -3.312, "structure_is_by_analogy": true}], "energy_above_that_mixture_meV_per_atom": 25}, "notes_on_the_results": {"notes": ["The crystal's relaxation began in space group Cm with 10 atoms in the primitive cell, and ended within 0.03 Å of the higher symmetry of space group P4_2/ncm.", "Through its 6 O, each Al shares faces with 4 Ac and 4 Am, and corners with 6 Al (Al–O–Al 162 to 180°). Through its 12 O, Ac shares faces with 8 Al and 6 Am, and corners with 12 Ac. Through its 12 O, Am shares faces with 8 Al and 6 Ac, and corners with 12 Am.", "The formation energy is relative to fcc Al, fcc Ac, distorted double hcp Am (antiferromagnetic in r²SCAN, unlike the real metal) and O₂ molecules.", "Another structure of this formula, one built by analogy with a form of CeNdAl₂O₆, in space group Cm, lies 4 meV per atom above the crystal, which counts as a tie, and has nearly the same volume.", "Actinium and americium have no stable isotopes, so this crystal is radioactive.", "The band gap is indirect, from Γ to M. Both edges of the gap belong to the majority spin. The least direct gap within one spin lies at Γ. r²SCAN puts the filled 5f levels of americium too high and the empty ones too low, so the real gap may be much wider than r²SCAN's, as it was by 1.5 to 2 eV in our tests of three dioxides.", "With spin–orbit coupling any gap is at most 0.05 eV."]}, "run_times": {"relaxation_and_ground_state": ["r²SCAN single point, 3 runs (10 atoms, spin-polarised): from 33 s (75 k-points) to 2.2 min (6×6×6 k-mesh, light settings) on 4 vCPUs (Intel Xeon), summing to 3.8 min.", "r²SCAN single point, 13 runs (spin-polarised): from 26 s (10 atoms, 288 k-points, light settings) to 2.1 min (40 atoms, 72 k-points, light settings) on 16 vCPUs, summing to 13 min.", "r²SCAN relaxation, 16 runs (spin-polarised): from 1.9 min (20 atoms, 192 k-points, 2 steps) to 17 min (40 atoms, 100 k-points, 14 steps) on 16 vCPUs, summing to 2.1 h.", "r²SCAN relaxation, unconverged (40 atoms, 50 k-points, spin-polarised, 30 steps): 32 min on 16 vCPUs (AMD EPYC).", "r²SCAN single point with band energies, 3 runs (40 atoms, spin-polarised): from 4.8 min (72 k-points, bands at 12 k-points) to 16 min (196 k-points, bands at 142 k-points) on 16 vCPUs (Intel Xeon), summing to 33 min.", "r²SCAN+SOC single point with band energies (40 atoms, 72 k-points, bands at 12 k-points): 68 min on 16 vCPUs (Intel Xeon).", "Together these used 72 vCPU-hours."]}}